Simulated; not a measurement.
{"formula": "CsRb2BAs2", "space_group": "C2/c", "property": "Bader charges", "method": {"name": "r²SCAN+rVV10, with Bader's analysis of the density", "program": "our DFT code", "known_error": "In our tests on over 100 crystals, our DFT code's and VASP's mean charges of an element differed by 0.01 e in the median, and by about 0.3 e at most, in perchlorates, where our DFT code's match a calculation with all the electrons."}, "notes": ["A Bader charge is not an oxidation state: in a salt it's usually smaller, and in an alloy it also counts how the atoms share the space.", "Our own script averages the atoms' charges, and gives any maximum of the density on a bond between two like atoms of a non-metal or metalloid to those atoms.", "The remaining notes are on the crystal's structure and ground state.", "The gap in r²SCAN+rVV10 is typically 20 to 30% too narrow, by our tests."], "structure": {"cell": {"a": 9.987, "b": 9.265, "c": 9.821, "beta": 110.89}, "sites": [["Cs", "4e", 0, 0.1579, 0.25], ["Rb", "8f", 0.2094, 0.4477, 0.9832], ["B", "4e", 0, 0.7771, 0.25], ["As", "8f", 0.1234, 0.225, 0.6452]], "relaxed_in": "r²SCAN+rVV10", "starting_structure": "a calculated one, made by putting other elements into a structure from the Materials Project or the Crystallography Open Database and relaxing it with the learned potential PET-OMat"}, "values": {"mean_charges_e": {"Cs": 0.73, "Rb": 0.77, "B": -0.28, "As": -0.99}, "mean_basin_volumes_Å3": {"Cs": 39.9, "Rb": 30.7, "B": 16.3, "As": 46.2}}, "ground_state": {"method": "r²SCAN+rVV10", "program": "our DFT code", "energy_above_hull_meV_per_atom": 1, "magnetic_order": "none"}, "run_times": {"this_property": ["Our DFT code, r²SCAN+rVV10 single point with Bader charges (12 atoms, 96 k-points): 17 s on 16 vCPUs (Intel Xeon)."]}}